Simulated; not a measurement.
{"formula": "LaC", "space_group": "C2/m", "property": "electric field gradients and quadrupole couplings", "method": {"name": "r²SCAN", "program": "dft", "known_error": "In our tests on 74 crystals, 83 quadrupole couplings of various elements lay typically 10% from the measured ones, and within 25% four times in five, though small ones can be far off."}, "notes": ["The gradients are for atoms at rest. Vzz is the tensor's principal value of largest size. A coupling is the size of eQVzz/h, for the isotope's tabulated quadrupole moment Q (Stone, IAEA, INDC(NDS)-0833, 2021)."], "caution": "Some of these results are doubtful; see the notes after them.", "structure": {"cell": {"a": 8.59, "b": 4.077, "c": 5.817, "beta": 127.37}, "sites": [["La", "4i", 0.2486, 0, 0.2485], ["C", "4i", 0.026, 0, 0.4078]], "relaxed_in": "r²SCAN", "starting_structure": "a calculated one from the Alexandria database"}, "values": {"sites": {"La": {"Vzz_1e21_V_per_m2": 7.43, "asymmetry": 0.38, "Vzz_axis": "at 88° to its shortest bond (to C)", "isotope": "139La", "quadrupole_coupling_size_MHz": 37.0, "highest_NQR_line_MHz": 7.81}, "C": {"Vzz_1e21_V_per_m2": -2.95, "asymmetry": 0.02}}}, "ground_state": {"method": "r²SCAN", "program": "dft", "energy_above_hull_meV_per_atom": 41, "magnetic_order": "none"}, "notes_on_the_results": {"notes": ["At C, a coarser mesh of k-points may change the gradient by up to a quarter, or by 0.04 × 10²¹ V/m² where it is small.", "The remaining notes are on the crystal's structure and ground state.", "The crystal lies 41 meV per atom above another structure of this formula, one from Alexandria in space group P-1."]}, "run_times": {"this_property": ["r²SCAN single point with electric field gradients, 2 runs (4 atoms): 6 s (4,800 k-points) and 50 s (12,800 k-points) on 16 vCPUs."]}}